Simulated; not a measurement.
{"formula": "La2Fe2In", "space_group": "Immm", "property": "electric field gradients and quadrupole couplings", "method": {"name": "r²SCAN", "program": "dft", "known_error": "In our tests on 74 crystals, none a known magnet or with a U, 83 quadrupole couplings lay typically 10% from the measured ones, but small ones can be far off, and in four salts with nearly degenerate d orbitals Fe's Mössbauer splittings were mostly 1.6 to 3 times too large."}, "notes": ["The gradients are for atoms at rest. Vzz is the tensor's principal value of largest size. A coupling is the size of eQVzz/h, for the isotope's tabulated quadrupole moment Q (Stone, IAEA, INDC(NDS)-0833, 2021).", "Spin–orbit coupling is left out, which can move the gradients at and beside In. In our tests it moved some heavy elements' by next to nothing, and Bi's in Bi₂Se₃ by over half.", "The gradients are those of the magnetic state, whose order, uneven filling of the orbitals or slight distortion can give a site a gradient or an asymmetry that the structure's symmetry forbids. Where it makes a site's atoms differ, the largest is given. An NQR line leaves out the hyperfine field of that order, which would split it.", "The remaining notes are on the crystal's structure and ground state.", "r²SCAN puts the magnetic metals Cr, Fe and Co too low in energy beside many of their compounds, so one that has been made can seem unstable, most of all where that element is among its competing phases.", "r²SCAN can give a metal moments that are too large, or that the real one lacks, and can choose the wrong order."], "caution": "Some of these results are doubtful; see the notes after them.", "values": {"sites": {"La": {"Vzz_1e21_V_per_m2": 7.3, "asymmetry": 0.45, "isotope": "139La", "quadrupole_coupling_size_MHz": 36.4, "highest_NQR_line_MHz": 7.63}, "Fe": {"Vzz_1e21_V_per_m2": -3.62, "asymmetry": 0.61}, "In": {"Vzz_1e21_V_per_m2": 8.92, "asymmetry": 0.1, "Vzz_axis": "along c", "isotope": "115In", "quadrupole_coupling_size_MHz": 167, "highest_NQR_line_MHz": 27.7}}}, "structure": {"cell": {"a": 4.487, "b": 5.752, "c": 9.386}, "sites": [["La", "4i", 0, 0, 0.3004], ["Fe", "4g", 0, 0.2829, 0], ["In", "2b", 0, 0.5, 0.5]], "relaxed_in": "r²SCAN", "starting_structure": "a guess, made by putting other elements into a known structure and scaling its cell"}, "ground_state": {"method": "r²SCAN", "program": "dft", "energy_above_hull_meV_per_atom": 267, "magnetic_order": "antiferromagnetic"}, "notes_on_the_results": {"notes": ["By Löwdin's projections, In's p orbital along the axis of Vzz holds 0.84 electrons, and the two across it 0.93 each on average. These counts move charge from anions to cations, so they compare only between sites with like neighbours, and to about 0.03 electron. In our tests an imbalance of under 0.2 electron followed the gradient poorly.", "At La and Fe, a coarser mesh of k-points may change the gradient by up to a quarter, or by 0.04 × 10²¹ V/m² where it is small.", "The remaining notes are on the crystal's structure and ground state.", "Another structure of this formula, one built by analogy with a form of La₂Ni₂In, in space group Pbam, lies 23 meV per atom below the crystal.", "In its magnetic order, a distortion strains the crystal by up to 0.6%, which is averaged out in the structure that is given."]}, "run_times": {"this_property": ["r²SCAN single point with electric field gradients, 2 runs (10 atoms, spin-polarised): 1.9 min (847 k-points) and 4.1 min (1,764 k-points) on 16 vCPUs (AMD EPYC).", "r²SCAN single point (10 atoms, 432 k-points, spin-polarised): 91 s on 16 vCPUs (AMD EPYC).", "Together these used 2.0 vCPU-hours."]}}